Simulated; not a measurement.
{"formula": "SiOCl2", "space_group": "P-1", "property": "refractive index and optical absorption", "method": {"name": "r²SCAN+rVV10 by independent particles, moved to HSE06's gap, without excitons, local fields, phonons or spin–orbit coupling", "program": "dft", "known_error": "In our tests on three crystals of molecules or rare-gas atoms the refractive index was 6 to 9% too high, partly because their relaxed cells are denser than the measured ones."}, "notes": ["The onsets rest on HSE06's gap, which is too narrow in such crystals, and leave out excitons, which lower a real edge and so take back much of that error, or reverse it. In our two tests, that gap lay 0.3 and 0.4 eV above the measured edge of absorption.", "The remaining notes are on the crystal's structure and ground state.", "A real form can lie above another if it is made at high pressure or temperature. DFT can also misrank two forms, as r²SCAN puts rutile above anatase, and hcp Co above bcc.", "In a crystal of molecules, the gap in r²SCAN+rVV10 was typically 35 to 45% narrower than by G₀W₀ in our tests."], "values": {"refractive_index_at_long_wavelengths": 1.6, "electronic_permittivity": 2.56, "refractive_index_at_589_nm": 1.61, "refractive_index_at_589_nm_by_polarisation": {"at 45° from c": 1.58, "at 34° from b": 1.58, "nearly perpendicular to the bc plane": 1.68}, "birefringence_at_long_wavelengths": 0.093, "birefringence_at_589_nm": 0.099, "abbe_number": 59, "onset_of_direct_absorption_at_1_per_μm_eV": 7.62, "onset_above_band_gap_eV": 0.48, "onset_of_direct_absorption_at_10_per_μm_eV": 8.34, "direct_absorption_at_589_nm_per_μm": 0, "efficiency_of_an_ideal_solar_cell_0.5_μm_thick_by_direct_absorption_percent": 0.0}, "structure": {"cell": {"a": 6.316, "b": 8.544, "c": 10.987, "alpha": 78.05, "beta": 78.21, "gamma": 73.6}, "sites": [["Si", "2i", 0.0115, 0.4952, 0.2995], ["Si", "2i", 0.0194, 0.7277, 0.0577], ["Si", "2i", 0.0638, 0.8328, 0.2909], ["O", "2i", 0.0183, 0.5515, 0.1485], ["O", "2i", 0.0395, 0.8553, 0.1435], ["O", "2i", 0.0397, 0.6484, 0.3561], ["Cl", "2i", 0.1788, -0.0035, 0.6246], ["Cl", "2i", 0.263, 0.2945, 0.3349], ["Cl", "2i", 0.2671, 0.1845, 0.015], ["Cl", "2i", 0.2828, 0.5564, 0.6209], ["Cl", "2i", 0.283, 0.6977, 0.9187], ["Cl", "2i", 0.3649, 0.8584, 0.3061]], "relaxed_in": "r²SCAN+rVV10", "starting_structure": "a measured one from the Crystallography Open Database"}, "ground_state": {"method": "r²SCAN+rVV10", "program": "dft", "energy_above_hull_meV_per_atom": 38, "magnetic_order": "none"}, "notes_on_the_results": {"notes": ["Every transition is moved up by 0.90 eV, which makes the least direct gap 7.22 eV, as in HSE06. The band gap in HSE06 is 7.14 eV, and without phonons nothing is absorbed between the two.", "The transition across r²SCAN+rVV10's least direct gap, at Γ, is weak: its Kane energy 2|p|²/m is 0.10 eV, as a mean over polarisations. The first transition at that point whose mean Kane energy is 1 eV or more lies 0.51 eV higher.", "Direct absorption that is under 1 per μm, but can still matter in a thick piece, begins at the least direct gap of 7.22 eV.", "Some polarisation reaches 1 per μm at 7.39 eV, and at 7.76 eV all of them do, a spread of 0.37 eV. The first polarisation lies perpendicular to the bc plane and the last at 34° from c, 87° apart.", "Up to 14 eV, the mean ε₂, smoothed by 0.1 eV, has peaks of 3.4 at 9.7 eV and 4.8 at 11.9 eV.", "The remaining notes are on the crystal's structure and ground state.", "Another structure of this formula, a measured one (COD 7028093) in space group P-1 too, made of separate Si₄O₄Cl₈ molecules, lies 22 meV per atom below the crystal."]}, "run_times": {"this_property": ["HSE06 single point with band energies (24 atoms, 12 k-points, bands at 8 k-points): 28 s on 16 vCPUs (AMD EPYC).", "r²SCAN+rVV10 single point with independent-particle optics (24 atoms, 36 k-points, 182 bands, k·p interpolation between the k-points): 38 s on 16 vCPUs (AMD EPYC).", "r²SCAN+rVV10 single point with independent-particle optics (24 atoms, 36 k-points, 1 k-point for the optics, 65 empty bands): 26 s on 16 vCPUs (AMD EPYC).", "Together these used 25 vCPU-minutes."]}}